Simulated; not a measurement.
{"material": "Cmc2₁ MoP₂(010) on Pbcn W₂C(010)", "family": "joints between two conductors", "design": {"substrate": "W2C", "film": "MoP2", "fit": 1}, "method": "One abrupt interface between two stoichiometric slabs in vacuum, at 0 K, with the film strained to the substrate. Indices are on the axes of each space group's standard setting. Each crystal was relaxed beforehand in r²SCAN+rVV10 in VASP. The learned potential PET-MAD ranked its faces and endings, and with D3 chose the arrangement, and but for magnetic metals and some other magnets set the film's thinning and inner displacements and each slab's far face, which DFT holds as they are. r²SCAN+rVV10 in our DFT code (PAW, 480 eV, dipole correction) relaxed up to 6 Å on each side of the interface, and the same atoms of each slab alone, for up to three pairs of endings. The values are those of the pair whose joined cell has the lowest energy in that DFT, once their unlike far faces are allowed for. The joined cells have the same atoms, and what one far face costs more than another is taken from single points of the same method, on slabs as wide as one repeat of the ending, which have those far faces, as the potential relaxed them, under the same top.", "check_against_measurements": {"summary": "The works were compared with published values for 30 pairs. The 6 pairs of solid elements, whose values rest on estimated surface energies, were 0.27 J/m² off (root mean square), but the 24 of a metal on a carbide, nitride or boride, mostly measured as liquid drops and then raised by 28% (the median by which the solid metals' calculated surface energies exceed their liquids' measured surface tensions), were 1.3 J/m² too high on average, and their differences hardly beat predicting none (1.15 against 1.26 J/m²). The work functions of 41 faces, nearly all of elements, were 0.31 eV off, and 0.11 eV too low on average. Works between other compounds, and the distance, are unchecked. About a fifth of the library was added after this comparison: most of its magnets, ordered alloys and semimetals, every crystal of over 24 atoms, and those with Pr, Nd or a noble gas.", "properties": {"work of separation": {"bar": "missed, with an error in a change of 1.18 J/m², against a bar of 0.45 and 1.44 for predicting no change", "least_change_taken_as_resolved": "1.45 J/m²"}, "contact potential": {"bar": "missed, with an error in a change of 0.41 eV, against a bar of 0.30 and 0.82 for predicting no change", "least_change_taken_as_resolved": "0.45 eV"}}}, "warnings": ["Nothing tests how far the two crystals would react in time, or whether this interface could be grown. Other faces, endings or oxygen contents can give very different values."], "caution": "Some of these results are doubtful; see the notes after them.", "substrate": {"formula": "W2C", "space_group": "Pbcn", "lattice_lengths_A": [4.705, 6.063, 5.194], "face": "(010)", "cells_in_the_ending": 1, "outer_planes_before_relaxing": "W₂C, W₂C at 1.5 Å", "on_the_relaxed_bare_face": "each element's outermost atom lies at a depth of 0.0 Å for C and 0.3 Å for W", "bare_work_function_eV": 4.43}, "film": {"formula": "MoP2", "space_group": "Cmc2_1", "lattice_lengths_A": [3.156, 11.183, 4.99], "face": "(010)", "cells_in_the_ending": 1, "outer_planes_before_relaxing": "P, MoP at 1.3 Å", "on_the_relaxed_bare_face": "each element's outermost atom lies at a depth of 0.0 Å for P and 1.2 Å for Mo", "note": "The lattice lengths are the unstrained crystal's, and the bare levels the strained film's.", "bare_work_function_eV": 4.9}, "fit": "3 cells of MoP₂(010) on 2 of W₂C(010), with [001] along [001], in 48.9 Å² and 102 atoms; the film is strained by +4.1% and −0.6% in the plane and −0.5% along its normal", "values": {"work_of_separation_J_per_m2": 3.09, "shortest_distance_across_A": 2.33, "contact_potential_eV": 0.48}, "standard_errors": {}, "definitions": {"work_of_separation_J_per_m2": "The energy to part the interface into two relaxed slabs, with the film still strained.", "shortest_distance_across_A": "The shortest distance between an atom of the substrate and one of the film.", "contact_potential_eV": "The film's work function less the substrate's, on the bare faces that join."}, "search": ["the learned potential PET-MAD, with D3's dispersion, relaxed 32 placings of 2 pairs of endings, and has a work of separation of 3.47 J/m² for this one", "W₂C ends, before relaxing and in one cell of its face, in W₂C, W₂C at 1.5 Å", "MoP₂ ends, before relaxing and in one cell of its face, in P, MoP at 1.3 Å"], "other_endings": ["in the same DFT with W₂C ending in W₂C, W₂C at 1.6 Å, which ranks 0.20 J/m² behind: contact potential +0.17 eV and work of separation 3.15 J/m², with a bare work function of 4.73 eV for W₂C and P–W nearest across (its joined cell's furthest atom, of P, moved 0.54 Å)"], "bonding": "shortest distance across 2.33 Å (P–W, the film's atom first); contacts within 1.17 times their covalent radii and 0.7 Å of both atoms' shortest: P–W 12.3 per nm² at 2.33–2.68 Å, Mo–C 2.0 per nm² at 2.64 Å, Mo–W 2.0 per nm² at 3.09 Å", "structure": {"cell_A": [[0.0, 5.194, 0.0], [-9.41, 0.0, 0.0], [0.0, 0.0, 40.96]], "symbols": "W W C C W W W W C C W W W W C C W W W W C C W W W W C C W W W W C C W W W W C C W W W W C C W W P Mo P P Mo P P Mo P P Mo P P Mo P P Mo P P Mo P P Mo P P Mo P P Mo P P Mo P P Mo P P Mo P P Mo P P Mo P P Mo P P Mo P P Mo P", "substrate_atoms": 48, "positions_from_the_learned_potential_A": [[-1.1, 2.86, 6.92], [-3.61, 4.92, 6.92], [-2.36, 1.29, 6.58], [-2.35, 3.89, 8.15], [-3.62, 2.19, 8.14], [-1.08, 0.4, 8.14], [-3.49, 4.75, 9.74], [-1.22, 3.04, 9.74], [-4.7, 1.29, 9.73], [-4.7, 3.89, 11.21], [-1.22, 0.43, 11.21], [-3.49, 2.17, 11.21], [-1.13, 3.02, 12.76], [-3.57, 4.77, 12.76], [-2.36, 1.3, 12.76], [-2.35, 3.89, 14.24], [-3.57, 2.16, 14.23], [-1.13, 0.44, 14.22], [-3.46, 4.79, 15.8], [-1.23, 3.01, 15.78], [-4.68, 1.32, 15.85], [-4.7, 3.92, 17.33], [-1.22, 0.24, 17.09], [-3.44, 2.34, 17.19], [-5.8, 2.86, 6.92], [-8.31, 4.92, 6.92], [-7.06, 1.29, 6.58], [-7.06, 3.89, 8.15], [-8.32, 2.19, 8.14], [-5.79, 0.4, 8.14], [-8.19, 4.75, 9.74], [-5.92, 3.04, 9.74], [-9.41, 1.29, 9.73], [-9.41, 3.89, 11.21], [-5.92, 0.43, 11.21], [-8.2, 2.17, 11.21], [-5.84, 3.03, 12.77], [-8.27, 4.76, 12.76], [-7.05, 1.3, 12.76], [-7.06, 3.9, 14.24], [-8.28, 2.16, 14.21], [-5.84, 0.45, 14.24], [-8.18, 4.75, 15.8], [-5.94, 3.03, 15.8], [-0.0, 1.28, 15.82], [-9.4, 3.89, 17.5], [-5.93, 0.31, 17.14], [-8.22, 2.32, 17.11], [-1.53, 4.3, 34.38], [-9.37, 0.55, 33.1], [-1.53, 2.53, 33.04], [-1.53, 5.13, 31.38], [-9.37, 3.16, 31.15], [-1.53, 1.6, 29.99], [-9.37, 4.17, 28.85], [-1.53, 0.57, 27.69], [-9.37, 2.53, 27.41], [-3.1, 5.13, 25.88], [-1.53, 3.16, 25.59], [-9.37, 1.57, 24.44], [-1.51, 4.17, 23.28], [-9.38, 0.58, 22.1], [-1.49, 2.55, 21.82], [-1.59, 5.08, 20.25], [-3.13, 3.15, 20.14], [-1.59, 1.71, 18.92], [-4.67, 4.3, 34.38], [-3.09, 0.55, 33.1], [-4.66, 2.53, 33.04], [-4.66, 5.13, 31.38], [-3.1, 3.16, 31.15], [-4.67, 1.6, 29.99], [-3.1, 4.17, 28.85], [-4.67, 0.57, 27.69], [-3.1, 2.53, 27.41], [-6.23, 5.13, 25.88], [-4.67, 3.16, 25.59], [-3.1, 1.57, 24.44], [-4.65, 4.2, 23.33], [-3.07, 0.55, 22.16], [-4.64, 2.51, 21.96], [-4.64, 5.05, 20.41], [-6.22, 3.14, 20.26], [-4.82, 1.55, 19.08], [-7.8, 4.3, 34.38], [-6.23, 0.55, 33.1], [-7.8, 2.53, 33.04], [-7.8, 5.13, 31.38], [-6.23, 3.16, 31.15], [-7.8, 1.6, 29.99], [-6.23, 4.17, 28.85], [-7.8, 0.57, 27.69], [-6.23, 2.53, 27.41], [-9.37, 5.13, 25.88], [-7.8, 3.16, 25.59], [-6.23, 1.57, 24.44], [-7.83, 4.18, 23.29], [-6.24, 0.55, 22.19], [-7.87, 2.53, 21.86], [-7.79, 5.03, 20.36], [-9.38, 3.25, 19.94], [-7.28, 1.41, 19.01]], "relaxed_positions_A": [[-1.1, 2.86, 6.92], [-3.61, 4.92, 6.92], [-2.36, 1.29, 6.58], [-2.35, 3.89, 8.15], [-3.62, 2.19, 8.14], [-1.08, 0.4, 8.14], [-3.49, 4.75, 9.74], [-1.22, 3.04, 9.74], [-4.7, 1.29, 9.73], [-4.7, 3.89, 11.21], [-1.22, 0.43, 11.21], [-3.49, 2.17, 11.21], [-1.14, 3.02, 12.75], [-3.57, 4.76, 12.76], [-2.36, 1.3, 12.77], [-2.36, 3.89, 14.24], [-3.57, 2.15, 14.24], [-1.13, 0.44, 14.23], [-3.47, 4.77, 15.8], [-1.23, 3.02, 15.77], [-4.68, 1.31, 15.86], [-4.72, 3.92, 17.38], [-1.22, 0.26, 17.08], [-3.45, 2.33, 17.21], [-5.8, 2.86, 6.92], [-8.31, 4.92, 6.92], [-7.06, 1.29, 6.58], [-7.06, 3.89, 8.15], [-8.32, 2.19, 8.14], [-5.79, 0.4, 8.14], [-8.19, 4.75, 9.74], [-5.92, 3.04, 9.74], [-9.41, 1.29, 9.73], [-9.41, 3.89, 11.21], [-5.92, 0.43, 11.21], [-8.2, 2.17, 11.21], [-5.85, 3.03, 12.76], [-8.26, 4.76, 12.75], [-7.05, 1.3, 12.77], [-7.06, 3.89, 14.25], [-8.28, 2.16, 14.22], [-5.84, 0.45, 14.24], [-8.18, 4.74, 15.81], [-5.93, 3.02, 15.81], [0.01, 1.29, 15.82], [-9.41, 3.9, 17.48], [-5.92, 0.31, 17.14], [-8.23, 2.31, 17.14], [-1.52, 4.28, 34.45], [-9.35, 0.54, 33.17], [-1.51, 2.52, 33.11], [-1.51, 5.12, 31.45], [-9.35, 3.15, 31.22], [-1.51, 1.59, 30.06], [-9.36, 4.16, 28.91], [-1.51, 0.55, 27.76], [-9.36, 2.52, 27.48], [-3.08, 5.12, 25.94], [-1.51, 3.15, 25.66], [-9.36, 1.56, 24.51], [-1.5, 4.16, 23.35], [-9.36, 0.56, 22.16], [-1.47, 2.54, 21.89], [-1.57, 5.07, 20.34], [-3.12, 3.11, 20.18], [-1.57, 1.63, 18.99], [-4.65, 4.28, 34.45], [-3.08, 0.54, 33.17], [-4.65, 2.52, 33.11], [-4.65, 5.12, 31.45], [-3.08, 3.15, 31.22], [-4.65, 1.59, 30.06], [-3.08, 4.16, 28.91], [-4.65, 0.55, 27.76], [-3.08, 2.52, 27.48], [-6.22, 5.12, 25.94], [-4.65, 3.15, 25.66], [-3.08, 1.56, 24.51], [-4.65, 4.18, 23.39], [-3.07, 0.54, 22.22], [-4.64, 2.5, 22.02], [-4.61, 5.04, 20.47], [-6.2, 3.11, 20.28], [-4.8, 1.52, 19.12], [-7.79, 4.28, 34.45], [-6.22, 0.54, 33.17], [-7.78, 2.52, 33.11], [-7.78, 5.12, 31.45], [-6.22, 3.15, 31.22], [-7.79, 1.59, 30.06], [-6.22, 4.16, 28.91], [-7.79, 0.55, 27.76], [-6.22, 2.52, 27.48], [-9.36, 5.12, 25.94], [-7.79, 3.15, 25.66], [-6.22, 1.56, 24.51], [-7.81, 4.17, 23.36], [-6.22, 0.54, 22.22], [-7.84, 2.52, 21.91], [-7.79, 5.03, 20.43], [-9.34, 3.18, 20.02], [-7.25, 1.39, 19.04]], "largest_force_eV_per_A": 0.072}, "notes_on_the_results": {"warnings": ["The comparison with measurements ranked the pairs of endings by their works of separation less the learned potential's costs of cutting their faces, and wasn't repeated with this ranking."]}, "run_times": ["structure search with the learned potential PET-MAD and D3 (102 atoms): 169 s on 16 vCPUs (AMD EPYC).", "r²SCAN+rVV10 relaxation of a slab in our DFT code, 5 runs (48 to 102 atoms): 34 to 251 s each on 16 vCPUs (AMD EPYC).", "r²SCAN+rVV10 single point of a slab in our DFT code, 5 runs (48 to 102 atoms): 27 to 203 s each on 16 vCPUs (AMD EPYC, Intel Xeon).", "r²SCAN+rVV10 single points of two or three slabs that differ in their far faces, for the ranking, in our DFT code (24 to 36 atoms): 157 s on 16 vCPUs (Intel Xeon)."]}